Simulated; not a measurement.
{"formula": "Sr2CrZrO6", "space_group": "I4/m", "property": "electric field gradients and quadrupole couplings", "method": {"name": "r²SCAN+U (U = 1 eV on Cr)", "program": "dft", "known_error": "In our tests on 74 crystals, none a known magnet or with a U, 83 quadrupole couplings lay typically 10% from the measured ones, but small ones can be far off, and in four salts with nearly degenerate d orbitals Fe's Mössbauer splittings were mostly 1.6 to 3 times too large."}, "notes": ["The gradients are for atoms at rest. Vzz is the tensor's principal value of largest size. A coupling is the size of eQVzz/h, for the isotope's tabulated quadrupole moment Q (Stone, IAEA, INDC(NDS)-0833, 2021). A site's number counts its element's sites in the structure's order.", "The gradients are those of the magnetic state, whose order, uneven filling of the orbitals or slight distortion can give a site a gradient or an asymmetry that the structure's symmetry forbids. Where it makes a site's atoms differ, the largest is given. An NQR line leaves out the hyperfine field of that order, which would split it.", "The remaining notes are on the crystal's structure and ground state.", "r²SCAN+U can choose the wrong magnetic order, or give one to a crystal that really has none.", "With a U, an order of the d orbitals can distort a crystal far more than it really does."], "caution": "Some of these results are doubtful; see the notes after them.", "values": {"sites": {"Sr": {"Vzz_1e21_V_per_m2": -1.94, "asymmetry": 0.0, "isotope": "87Sr", "quadrupole_coupling_size_MHz": 14.3, "highest_NQR_line_MHz": 2.39}, "Cr": {"Vzz_1e21_V_per_m2": -8.46, "asymmetry": 0.0, "isotope": "53Cr", "quadrupole_coupling_size_MHz": 30.7, "highest_NQR_line_MHz": 15.3}, "Zr": {"Vzz_1e21_V_per_m2": -2.08, "asymmetry": 0.0, "isotope": "91Zr", "quadrupole_coupling_size_MHz": 8.87, "highest_NQR_line_MHz": 2.66}, "O1": {"Vzz_1e21_V_per_m2": 3.31, "asymmetry": 0.0, "Vzz_axis": "along c (along its bonds to Cr and Zr)", "isotope": "17O", "quadrupole_coupling_size_MHz": 2.05, "highest_NQR_line_MHz": 0.614}, "O2": {"Vzz_1e21_V_per_m2": 3.24, "asymmetry": 0.98, "isotope": "17O", "quadrupole_coupling_size_MHz": 2.01, "highest_NQR_line_MHz": 0.533}}}, "structure": {"cell": {"a": 5.556, "c": 8.095}, "sites": [["Sr", "4d", 0, 0.5, 0.25], ["Cr", "2a", 0, 0, 0], ["Zr", "2b", 0, 0, 0.5], ["O", "4e", 0, 0, 0.2442], ["O", "8h", 0.201, 0.2748, 0]], "relaxed_in": "r²SCAN+U (U = 1 eV on Cr)", "starting_structure": "a calculated one from the Materials Project"}, "ground_state": {"method": "r²SCAN+U", "program": "dft", "energy_above_hull_meV_per_atom": 25, "magnetic_order": "antiferromagnetic"}, "notes_on_the_results": {"notes": ["By Löwdin's projections, O1's p orbital along the axis of Vzz holds 1.60 electrons, and the two across it 1.70 each on average; O2's p orbital along the axis of Vzz holds 1.59 electrons, and the two across it 1.68 each on average. These counts move charge from anions to cations, so they compare only between sites with like neighbours, and to about 0.03 electron. In our tests an imbalance of under 0.2 electron followed the gradient poorly.", "Where the asymmetry is near 1, Vzz's sign and axis say little.", "The remaining notes are on the crystal's structure and ground state.", "The crystal's relaxation began in space group I4/mmm with 10 atoms in the primitive cell, and didn't keep that symmetry.", "Against the structure on which the magnetic orders were first compared, the lowest one's relaxation strains the crystal by up to 1.6% and shifts atoms by up to 0.21 Å.", "The electrons with a U may settle in several states, and this is the lowest that a search found in this cell.", "In our tests on oxides of tetravalent or pentavalent Cr, so narrow a gap in r²SCAN with a U was typically a quarter of HSE06's. So it may be several times too narrow, though the only one that we could set against measurement was too wide."]}, "run_times": {"this_property": ["r²SCAN+U single point with electric field gradients (20 atoms, 420 k-points, spin-polarised): 95 s on 16 vCPUs (AMD EPYC).", "r²SCAN+U single point (20 atoms, 420 k-points, spin-polarised): 2.3 min on 16 vCPUs (AMD EPYC).", "Together these used 62 vCPU-minutes."]}}